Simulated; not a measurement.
{"material": "AuAl with Pb on 5 of 12 Al sites", "family": "alloyed compounds of solder joints and wire bonds", "design": {"compound": "AuAl", "pad_additive": "none", "pad_percent": 40, "solder_additive": "Pb", "solder_percent": 40}, "formula": "Au12Al7Pb5", "started_from": "a structure of the plain compound from a list of calculated crystals, which a learned potential may have relaxed", "space_group_of_that_start": "P2_1/m", "method": "r²SCAN, at 0 K, with the cell and atoms relaxed and without spin–orbit coupling", "check_against_measurements": {"summary": "For plain compounds the change of volume passed its check against diffraction, where differences between two missed by 1.6 percentage points (root mean square, 106 crystals), or 2.1 for those of Fe and Co (19). So did an additive's effect on it in alloys without Fe or Co, missing by 0.8 in 10 series. The heat was compared with calorimetry on 52 crystals, and on 11 additions, whose effects it missed by 3.7 kJ for each mole of atoms, against a bar of 2.5, and the energy above rivals is unchecked.", "properties": {"change of volume": {"bar": "missed, with an error in an additive's effect of 1.01 percentage points in alloys with Fe or Co, the only ones that missed, against a bar of 1 and 1.7 for predicting no change", "least_change_taken_as_resolved": "2.2 percentage points"}, "heat of reaction": {"bar": "missed, with an error in a change of 11 kJ for each mole of atoms, against a bar of 8 and 27 for predicting no change", "least_change_taken_as_resolved": "11.1 kJ/mol of atoms"}}}, "warnings": "The compound is in the lowest of the ordered structures that were tried, which isn't always the one that is known, and it may form only when hot or under pressure. Most measured compounds of Cu, Ni, Fe and Co give out more heat than is calculated, so a positive heat needn't mean that one doesn't form. The rivals are the elements and a list of binary compounds, calculated in the same way, with no solid solutions or ternary compounds. Phonons aren't tested.", "volume_change_on_forming_from_the_solid_elements_percent": 3.88, "heat_of_formation_kJ_per_mole_of_atoms": -21.6, "energy_above_its_rivals_kJ_per_mole_of_atoms": 5.09, "rivals_lowest_mixture_by_shares_of_the_atoms": {"Au2Al": 0.312, "AuAl": 0.375, "AuPb2": 0.312}, "largest_move_of_an_atom_on_relaxing_angstrom": 1.26, "largest_strain_of_the_cells_shape_percent": 14.8, "passes_the_test_of_stability": false, "test_of_stability": "On relaxing, no atom moves by over 0.6 Å and the cell's shape strains by at most 12%. The crystal also lies at most 5 kJ for each mole of atoms above its rivals, or, if the compound without additives already lies above its own rivals, at most 5 kJ more than that.", "volume_cubic_angstrom_per_atom": 20.673, "density_g_per_cm3": 12.01, "structure_before_relaxing": {"cell_angstrom": [[7.6524, 0.0, 0.0], [-1.9058, 7.4141, 0.0], [-2.2376, -4.1969, 8.7962]], "symbols": ["Al", "Al", "Al", "Pb", "Au", "Au", "Au", "Au", "Al", "Al", "Pb", "Al", "Au", "Au", "Au", "Au", "Pb", "Pb", "Al", "Pb", "Au", "Au", "Au", "Au"], "fractional_positions": [[0.01381, 0.43598, 0.83608], [0.65285, 0.56402, 0.83059], [0.22721, 0.07262, 0.5477], [0.43946, 0.92738, 0.11896], [0.32014, 0.69027, 0.81006], [0.34653, 0.30973, 0.8566], [0.02225, 0.8114, 0.01957], [0.64442, 0.1886, 0.64709], [0.68048, 0.43598, 0.50275], [0.31952, 0.56402, 0.49725], [0.89388, 0.07262, 0.21437], [0.10612, 0.92738, 0.78563], [0.9868, 0.69027, 0.47673], [0.0132, 0.30973, 0.52327], [0.68891, 0.8114, 0.68624], [0.31109, 0.1886, 0.31376], [0.34715, 0.43598, 0.16941], [0.98619, 0.56402, 0.16392], [0.56054, 0.07262, 0.88104], [0.77279, 0.92738, 0.4523], [0.65347, 0.69027, 0.1434], [0.67986, 0.30973, 0.18994], [0.35558, 0.8114, 0.35291], [0.97775, 0.1886, 0.98043]]}, "structure_after_relaxing": {"cell_angstrom": [[7.3385, 0.0735, 0.1782], [-1.7226, 7.0908, -0.7788], [-2.0932, -4.917, 9.9685]], "symbols": ["Al", "Al", "Al", "Pb", "Au", "Au", "Au", "Au", "Al", "Al", "Pb", "Al", "Au", "Au", "Au", "Au", "Pb", "Pb", "Al", "Pb", "Au", "Au", "Au", "Au"], "fractional_positions": [[0.0092, 0.42567, 0.80547], [0.64526, 0.58796, 0.82818], [0.2011, 0.03823, 0.57586], [0.44474, 1.01013, 0.15456], [0.32084, 0.70324, 0.8082], [0.33698, 0.32208, 0.83801], [0.01517, 0.82753, -0.04852], [0.64106, 0.18535, 0.67562], [0.69886, 0.39525, 0.53999], [0.33183, 0.54434, 0.54299], [0.94397, 0.16315, 0.22446], [0.10751, 0.93572, 0.77751], [0.99491, 0.63977, 0.51261], [0.0145, 0.27716, 0.5395], [0.69327, 0.78979, 0.68876], [0.33661, 0.15507, 0.4137], [0.32298, 0.40041, 0.14431], [1.03637, 0.68544, 0.16027], [0.54507, 0.07732, 0.85811], [0.74026, 0.82262, 0.40305], [0.63754, 0.69897, 0.08401], [0.69882, 0.34916, 0.12243], [0.34057, 0.76019, 0.42396], [0.94271, 0.20546, 0.92673]]}, "additives_sites": "One ordered arrangement, the lowest that the learned potential PET-MAD found on relaxing candidates. It also gave the starting volume.", "unused_percentage": "Where the design's additive is \"none\", nothing is added, and the percentage beside it has no effect.", "run_times": ["search of arrangements with the learned potential PET-MAD (24 atoms): 104 s on 16 vCPUs (Intel Xeon).", "r²SCAN relaxation of the cell (24 atoms): 1,281 s on 16 vCPUs (AMD EPYC).", "r²SCAN relaxation of the cell (24 atoms): 2,075 s on 60 vCPUs (AMD EPYC).", "r²SCAN bands in the DFT code (24 atoms): 72 s on 60 vCPUs (AMD EPYC)."]}